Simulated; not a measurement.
{"material": "Im-3m Cr(110) on F-43m InAs(110)", "family": "metals on semiconductors and insulators", "design": {"substrate": "InAs", "film": "Cr", "fit": 1}, "method": "One abrupt interface between two stoichiometric slabs in vacuum, at 0 K, with the film strained to the substrate. Indices are on the axes of each space group's standard setting. Each crystal was relaxed beforehand in r²SCAN+rVV10 in VASP. The learned potential PET-MAD ranked its faces and endings, and with D3 chose the arrangement, and but for magnetic metals and some other magnets set the film's thinning and inner displacements and each slab's far face, which DFT holds as they are. r²SCAN+rVV10 in our DFT code (PAW, 480 eV, dipole correction) relaxed up to 6 Å on each side of the interface, and the same atoms of each slab alone, for up to three pairs of endings. The values are those of the pair with the highest work of separation less the cost of its two cuts, which is the potential's less what the bare slabs gain in DFT. Band edges are those of the unstrained bulk crystals in HSE06, plus any spin–orbit shift from r²SCAN in VASP, lined up by the atoms' potentials in each slab's middle, and followed to the interface along any field there.", "check_against_measurements": {"summary": "The barriers were compared with published measurements on 249 pairs, whatever face was measured and with a pair's two barriers related by its measured gap, and were 0.45 eV off for electrons and 0.53 for holes (root mean square), with the largest misses on wide gaps. Their differences between two substrates under one metal beat predicting none, though for electrons only narrowly without the gaps of over 5 eV, but those between two metals on one substrate didn't: they were 0.44 eV off against 0.38, though 70% of those measured at 0.2 eV or more had the right sign. The works were compared with those of 62 pairs, mostly from liquid drops on ceramics or glass and then raised by 28% (the median by which the solid metals' calculated surface energies exceed their liquids' measured surface tensions), and were 0.76 J/m² too high on average, most of all on nitrides, SiC and diamond, and their differences were worse than predicting none (1.04 against 0.54 J/m²). The dipole is unchecked. Where two metals' barriers were calculated to differ by 0.65 eV or more, the measured difference was typically a third of that, so a ranking of metals is the calculation's, and may not hold in real contacts. The 25 electron barriers that were calculated at 0.6 eV or less, with 1.5 eV or more for holes, were 0.5 eV too low on average. About a fifth of the library was added after this comparison: most of its magnets, ordered alloys and semimetals, every crystal of over 24 atoms, and those with Pr, Nd or a noble gas. Eleven electron barriers with those metals, seven of them Cr's, were then 0.77 eV off, or 0.43 without Cr on BN, which was 2.2 eV too low. Three more were stopped unfinished.", "properties": {"electron barrier": {"bar": "missed, with an error in a change of substrate of 0.63 eV, against a bar of 0.40 and 1.31 for predicting no change", "least_change_taken_as_resolved": "0.65 eV"}, "hole barrier": {"bar": "missed, with an error in a change of substrate of 0.80 eV, against a bar of 0.40 and 1.71 for predicting no change", "least_change_taken_as_resolved": "0.8 eV"}}, "failed": {"a barrier's change between two metals on one substrate": "an error of 0.44 eV, against a bar of 0.40 and 0.38 for predicting no change", "work of separation": "an error in a change of 1.04 J/m², against a bar of 0.45 and 0.54 for predicting no change"}}, "known_limit": "Against measurements of liquid metals on crystals with a gap, this method's works of separation did worse than predicting no change. They are those of ideal, clean faces, and can be many times the measured ones, above all on diamond, SiC and nitrides. Our DFT code often warns that a k-mesh, which is shifted off Γ, lacks the crystal's symmetry. For 107 bulk crystals with that warning, the HSE06 gaps were within 0.1 eV of VASP's. Its effect on the slabs is untested.", "warnings": ["r²SCAN makes chromium's moments several times too large, and its real order is a spin-density wave, so these values needn't be real chromium's.", "Chromium's calculated lattice constant is 2.3% over the measured one, so the strains aren't real chromium's.", "Nothing tests how far the two crystals would react in time, or whether this interface could be grown. Other faces, endings or oxygen contents can give very different values."], "caution": "Some of these results are doubtful; see the notes after them.", "substrate": {"formula": "InAs", "space_group": "F-43m", "lattice_lengths_A": [6.088, 6.088, 6.088], "face": "(110)", "cells_in_the_ending": 1, "outer_planes_before_relaxing": "InAs, InAs at 2.2 Å", "on_the_relaxed_bare_face": "each element's outermost atom lies at a depth of 0.0 Å for As and 0.7 Å for In", "hse06_gap_eV": 0.29, "r2scan_rvv10_gap_without_spin_orbit_coupling_eV": 0.12, "spin_orbit_coupling_included": true, "bare_ionisation_energy_eV": 5.13, "bare_electron_affinity_eV": 4.84}, "film": {"formula": "Cr", "space_group": "Im-3m", "lattice_lengths_A": [2.951, 2.951, 2.951], "face": "(110)", "cells_in_the_ending": 1, "outer_planes_before_relaxing": "Cr₂, Cr₂ at 2.1 Å", "space_group_note": "The group is that without the spins. The cell was relaxed in a magnetic order of lower symmetry.", "note": "The lattice lengths are the unstrained crystal's, and the bare levels the strained film's.", "bare_work_function_eV": 4.53}, "fit": "2 cells of Cr(110) on 1 of InAs(110), with [1-10] along [1-10], in 26.2 Å² and 46 atoms; the film is strained by +3.1% and +3.1% in the plane and −3.5% along its normal", "values": {"electron_barrier_eV": -0.64, "hole_barrier_eV": 0.93, "work_of_separation_J_per_m2": 2.3, "shortest_distance_across_A": 2.48, "interface_dipole_eV": 0.32}, "standard_errors": {"electron_barrier_eV": 0.64, "hole_barrier_eV": 0.64, "interface_dipole_eV": 0.64}, "definitions": {"electron_barrier_eV": "The substrate's conduction edge less the Fermi level.", "hole_barrier_eV": "The Fermi level less the substrate's valence edge.", "work_of_separation_J_per_m2": "The energy to part the interface into two relaxed slabs, with the film still strained.", "shortest_distance_across_A": "The shortest distance between an atom of the substrate and one of the film.", "interface_dipole_eV": "How far joining raises the film's levels against the substrate's, from where a common vacuum level puts them.", "standard_errors": "Rough allowances for tied endings, a field in a slab, charge in r²SCAN's bands or a semimetal's gap on the k-mesh. They aren't statistical, and leave out the method's own error."}, "search": ["the learned potential PET-MAD, with D3's dispersion, relaxed 32 placings, and has a work of separation of 2.72 J/m² for this one", "InAs ends, before relaxing and in one cell of its face, in InAs, InAs at 2.2 Å", "Cr ends, before relaxing and in one cell of its face, in Cr₂, Cr₂ at 2.1 Å", "the potential has no spin, and was given V in place of Cr", "in the search, magnetic Cr kept its bulk's structure throughout"], "other_endings": [], "bonding": "shortest distance across 2.48 Å (Cr–As, the film's atom first); contacts within 1.17 times their covalent radii and 0.7 Å of both atoms' shortest: Cr–As 15.3 per nm² at 2.48–2.88 Å, Cr–In 15.3 per nm² at 2.67–3.05 Å", "magnetism": ["bulk Cr is antiferromagnetic, with 2.7 µB on Cr, which came lowest from 3 collinear starts in VASP's r²SCAN before it was relaxed, by 293 meV for each magnetic atom; longer and non-collinear orders weren't tried, and the real crystal's may differ", "in our DFT code's spheres, which differ from VASP's, its magnetic atoms nearest the interface have 2.9 µB on Cr, against 3.2 µB on Cr at the bare face; inside the slab they have 2.6 µB on Cr", "Cr's cells are counted as magnetic ones, and its slab's moments needn't cancel", "with spins started as in the bulk, the joined cell has −0.1 µB, and its parts 0.0"], "moments_of_the_structures_atoms_bohr_magnetons": [0.0, 0.0, 0.0, 0.0, 0.0, 0.0, 0.0, 0.0, 0.0, 0.0, 0.0, -0.0, -0.0, 0.0, 0.0, -0.0, -0.0, 0.01, 0.01, -0.01, -0.0, -0.03, 3.12, -3.12, 2.61, -2.6, 2.61, -2.61, 2.64, -2.63, 2.59, -2.62, 2.94, -2.94, 3.12, -3.12, 2.61, -2.61, 2.62, -2.62, 2.67, -2.68, 2.58, -2.65, 2.88, -2.94], "structure": {"cell_A": [[4.305, 0.0, 0.0], [0.0, 6.088, 0.0], [0.0, 0.0, 48.0]], "symbols": "In As In As In As In As In As In As In As In As In As In As In As Cr Cr Cr Cr Cr Cr Cr Cr Cr Cr Cr Cr Cr Cr Cr Cr Cr Cr Cr Cr Cr Cr Cr Cr", "substrate_atoms": 22, "positions_from_the_learned_potential_A": [[0.0, 0.43, 7.7], [2.16, 1.72, 6.97], [2.16, 3.03, 9.28], [0.01, 4.55, 9.4], [0.0, 0.02, 11.56], [2.16, 1.55, 11.5], [2.15, 3.04, 13.67], [0.0, 4.57, 13.67], [4.3, 6.09, 15.83], [2.15, 1.52, 15.83], [2.15, 3.04, 17.98], [4.3, 4.57, 17.98], [0.0, 0.0, 20.13], [2.15, 1.52, 20.13], [2.15, 3.04, 22.28], [0.0, 4.57, 22.28], [4.3, 0.03, 24.37], [2.15, 1.53, 24.47], [2.14, 3.07, 26.6], [4.3, 4.58, 26.52], [4.3, 5.95, 28.7], [2.14, 1.72, 28.96], [4.3, 0.03, 41.03], [2.14, 1.55, 41.03], [2.14, 0.03, 39.02], [4.3, 1.55, 39.02], [4.3, 0.03, 37.0], [2.14, 1.55, 37.0], [2.14, 0.03, 34.99], [4.3, 1.55, 34.99], [4.3, 0.03, 32.97], [2.14, 1.55, 32.97], [2.14, 0.03, 30.96], [4.3, 1.55, 30.96], [4.3, 3.07, 41.03], [2.14, 4.59, 41.03], [2.14, 3.07, 39.02], [4.3, 4.59, 39.02], [4.3, 3.07, 37.0], [2.14, 4.59, 37.0], [2.14, 3.07, 34.99], [4.3, 4.59, 34.99], [4.3, 3.07, 32.97], [2.14, 4.59, 32.97], [2.14, 3.07, 30.96], [4.3, 4.59, 30.96]], "relaxed_positions_A": [[0.0, 0.43, 7.7], [2.16, 1.72, 6.97], [2.16, 3.03, 9.28], [0.01, 4.55, 9.4], [0.0, 0.02, 11.56], [2.16, 1.55, 11.5], [2.15, 3.04, 13.67], [0.0, 4.57, 13.67], [4.3, 6.09, 15.83], [2.15, 1.52, 15.83], [2.15, 3.04, 17.98], [4.3, 4.57, 17.98], [0.0, 0.0, 20.13], [2.15, 1.52, 20.13], [2.15, 3.04, 22.28], [0.0, 4.57, 22.28], [4.3, 0.03, 24.39], [2.15, 1.53, 24.44], [2.15, 3.04, 26.61], [4.3, 4.55, 26.49], [4.3, 5.85, 28.71], [2.14, 1.71, 28.91], [4.29, 0.04, 41.15], [2.14, 1.56, 41.15], [2.14, 0.04, 39.14], [4.29, 1.56, 39.14], [4.29, 0.04, 37.12], [2.14, 1.56, 37.12], [2.14, 0.04, 35.05], [4.3, 1.56, 35.05], [4.3, 0.05, 32.98], [2.14, 1.56, 32.96], [2.14, -0.02, 30.87], [4.3, 1.62, 30.83], [4.29, 3.08, 41.15], [2.14, 4.61, 41.15], [2.14, 3.08, 39.14], [4.29, 4.61, 39.14], [4.29, 3.08, 37.12], [2.14, 4.61, 37.12], [2.14, 3.08, 35.06], [4.3, 4.61, 35.06], [4.3, 3.08, 33.01], [2.14, 4.61, 33.02], [2.14, 3.12, 30.96], [4.3, 4.59, 31.06]], "largest_force_eV_per_A": 0.06}, "notes_on_the_results": {"warnings": ["r²SCAN all but closes InAs's gap, so its edges are less sure.", "The Fermi level has reached r²SCAN's own conduction band, whose carriers hold it back, so the barriers are less sure. The edges are read just behind the relaxed atoms.", "A negative barrier's size isn't reliable, since the edges were corrected after the charge had settled, and the k-mesh misses the band's extremum. It means that there is little or no barrier, and that the other is about the gap."]}, "run_times": ["structure search with the learned potential PET-MAD and D3 (46 atoms): 108 s on 16 vCPUs (AMD EPYC).", "r²SCAN+rVV10 potentials and edges of a bulk crystal in our DFT code (2 atoms): 4 s on 16 vCPUs (AMD EPYC).", "HSE06 band edges of a bulk crystal in our DFT code (2 atoms): 6 s on 16 vCPUs (AMD EPYC).", "r²SCAN+rVV10 relaxation of a slab in our DFT code, 3 runs (22 to 46 atoms): 32 to 323 s each on 16 vCPUs (AMD EPYC).", "r²SCAN+rVV10 single point of a slab in our DFT code, 3 runs (22 to 46 atoms): 29 to 257 s each on 16 vCPUs (AMD EPYC, Intel Xeon)."]}